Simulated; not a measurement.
{"formula": "CaMn7O12", "space_group": "Im-3", "property": "phonon spectrum", "method": {"name": "harmonic phonons by finite displacements in r²SCAN+U", "program": "The DFT code for the forces and phonopy 4.13 for the interpolation, with our own scripts for the force constants and sums", "known_error": "In our tests on crystals that r²SCAN makes magnetic metals, the highest optical frequency at Γ, without any longitudinal shift, was typically 4% from the measured one and at worst 19% (12 crystals), but it gave a stable ferromagnet (hcp Co) a large imaginary mode in two programs."}, "notes": ["The force constants are from frozen waves at 4 distinct wavevectors, on a superlattice that is at least 12 Å across.", "Its magnetic state has less symmetry than its space group, as has any distortion that comes with it, which can split modes, and where it makes two kinds of one named point, the softer is listed.", "The electrons are smeared by 0.15 eV, which weakens any anomaly that comes from the Fermi surface.", "The sums over the modes are given whether or not the crystal survives to each temperature, and leave out anharmonicity, thermal expansion, the electrons' part and the spins' part.", "The k-points can move a metal's low modes far: in our tests a denser mesh raised one by half in one metal, and made a large imaginary one real in another.", "An instability that the Fermi surface causes between the calculated wavevectors could be missed, as could a weak one to a uniform strain.", "The Debye temperature is that of a Debye spectrum with the same mean frequency, and can lie far from the usual one, which rests on the sound waves.", "The dispersion's lines are in the reciprocal axes of the conventional cell, and run from Γ up to the wave that doubles the primitive cell. A point with * is interpolated, which is least sure for the lowest branches, and can make a real mode imaginary. The moments make some equivalent directions unlike. Each line is only one of those, and its indices don't say which.", "The remaining notes are on the crystal's structure and ground state.", "r²SCAN+U can choose the wrong magnetic order, or give one to a crystal that really has none."], "caution": "Some of these results are doubtful; see the notes after them.", "structure": {"cell": {"a": 7.388}, "sites": [["Ca", "2a", 0, 0, 0], ["Mn", "6b", 0, 0.5, 0.5], ["Mn", "8c", 0.25, 0.25, 0.25], ["O", "24g", 0, 0.1785, 0.3089]], "relaxed_in": "r²SCAN+U (U = 1.7 eV on Mn)", "starting_structure": "a measured one from the Crystallography Open Database"}, "values": {"has_imaginary_modes": false, "highest_frequency_cm-1": 592, "optical_frequencies_at_gamma_cm-1": [102, 102, 102, 139, 139, 139, 184, 184, 184, 186, 186, 186, 225, 227, 227, 244, 244, 244, 302, 302, 302, 303, 303, 317, 317, 317, 323, 323, 323, 339, 339, 339, 404, 404, 404, 428, 428, 428, 429, 489, 489, 489, 505, 505, 505, 506, 515, 540, 540, 547, 547, 547, 578, 578, 592, 592, 592], "frequencies_at_zone_boundary_cm-1": {"N": [80, 82, 98, 121, 135, 135, 145, 146, 153, 159, 164, 167, 171, 185, 192, 225, 232, 239, 254, 260, 266, 280, 283, 287, 289, 299, 322, 326, 342, 348, 353, 364, 370, 379, 381, 389, 390, 418, 422, 423, 425, 442, 444, 447, 460, 467, 487, 493, 502, 520, 520, 531, 538, 552, 558, 565, 565, 573, 580, 583], "H": [93, 93, 93, 113, 113, 113, 156, 156, 156, 185, 185, 185, 196, 196, 196, 208, 208, 208, 283, 283, 283, 287, 287, 287, 290, 317, 317, 342, 342, 348, 348, 348, 349, 349, 349, 367, 382, 382, 386, 386, 386, 466, 472, 472, 472, 526, 526, 526, 527, 527, 527, 552, 552, 552, 559, 562, 562, 562, 588, 588]}, "dispersion_cm-1": {"(ζ, 0, 0)": {"ζ = 0": [0, 0, 0, 102, 102, 102, 139, 139, 139, 184, 184, 184, 186, 186, 186, 225, 227, 227, 244, 244, 244, 302, 302, 302, 303, 303, 317, 317, 317, 323, 323, 323, 339, 339, 339, 404, 404, 404, 428, 428, 428, 429, 489, 489, 489, 505, 505, 505, 506, 515, 540, 540, 547, 547, 547, 578, 578, 592, 592, 592], "ζ = 1/2*": [80, 86, 103, 104, 109, 145, 147, 148, 150, 158, 164, 173, 176, 183, 184, 210, 226, 230, 262, 266, 275, 281, 283, 291, 304, 310, 315, 333, 339, 342, 348, 349, 350, 354, 368, 370, 394, 407, 408, 429, 432, 436, 444, 467, 479, 489, 497, 507, 508, 524, 528, 541, 549, 550, 554, 563, 574, 578, 580, 587], "ζ = 1": [93, 93, 93, 113, 113, 113, 156, 156, 156, 185, 185, 185, 196, 196, 196, 208, 208, 208, 283, 283, 283, 287, 287, 287, 290, 317, 317, 342, 342, 348, 348, 348, 349, 349, 349, 367, 382, 382, 386, 386, 386, 466, 472, 472, 472, 526, 526, 526, 527, 527, 527, 552, 552, 552, 559, 562, 562, 562, 588, 588]}, "(ζ, ζ, 0)": {"ζ = 0": [0, 0, 0, 102, 102, 102, 139, 139, 139, 184, 184, 184, 186, 186, 186, 225, 227, 227, 244, 244, 244, 302, 302, 302, 303, 303, 317, 317, 317, 323, 323, 323, 339, 339, 339, 404, 404, 404, 428, 428, 428, 429, 489, 489, 489, 505, 505, 505, 506, 515, 540, 540, 547, 547, 547, 578, 578, 592, 592, 592], "ζ = 1/4*": [47, 62, 95, 103, 116, 121, 140, 143, 152, 164, 174, 174, 176, 179, 190, 228, 232, 235, 249, 259, 262, 269, 270, 288, 304, 307, 312, 326, 330, 343, 345, 350, 357, 369, 374, 389, 391, 394, 406, 414, 417, 441, 480, 484, 488, 495, 502, 505, 507, 511, 517, 539, 543, 548, 552, 567, 578, 579, 583, 584], "ζ = 1/2": [80, 82, 98, 121, 135, 135, 145, 146, 153, 159, 164, 167, 171, 185, 192, 225, 232, 239, 254, 260, 266, 280, 283, 287, 289, 299, 322, 326, 342, 348, 353, 364, 370, 379, 381, 389, 390, 418, 422, 423, 425, 442, 444, 447, 460, 467, 487, 493, 502, 520, 520, 531, 538, 552, 558, 565, 565, 573, 580, 583]}, "(ζ, ζ, ζ)": {"ζ = 0": [0, 0, 0, 102, 102, 102, 139, 139, 139, 184, 184, 184, 186, 186, 186, 225, 227, 227, 244, 244, 244, 302, 302, 302, 303, 303, 317, 317, 317, 323, 323, 323, 339, 339, 339, 404, 404, 404, 428, 428, 428, 429, 489, 489, 489, 505, 505, 505, 506, 515, 540, 540, 547, 547, 547, 578, 578, 592, 592, 592], "ζ = 1/2*": [94, 94, 94, 126, 126, 140, 140, 140, 158, 158, 158, 176, 176, 176, 202, 231, 237, 237, 238, 260, 260, 260, 278, 278, 322, 323, 323, 346, 346, 346, 363, 363, 379, 379, 379, 420, 422, 422, 426, 426, 426, 438, 438, 438, 441, 459, 459, 461, 499, 499, 499, 542, 549, 549, 549, 558, 558, 576, 576, 576], "ζ = 1": [93, 93, 93, 113, 113, 113, 156, 156, 156, 185, 185, 185, 196, 196, 196, 208, 208, 208, 283, 283, 283, 287, 287, 287, 290, 317, 317, 342, 342, 348, 348, 348, 349, 349, 349, 367, 382, 382, 386, 386, 386, 466, 472, 472, 472, 526, 526, 526, 527, 527, 527, 552, 552, 552, 559, 562, 562, 562, 588, 588]}}, "density_of_states": {"bin_width_cm-1": 40, "percent_of_modes": [0, 1, 6, 9, 9, 5, 8, 8, 9, 9, 6, 6, 9, 9, 7]}, "mean_frequency_cm-1": 342, "mean_frequency_by_element_cm-1": {"Ca": 164, "Mn": 277, "O": 395}, "debye_temperature_of_the_mean_frequency_K": 656, "widest_gap_cm-1": 0, "zero_point_energy_meV_per_atom": 63.6, "vibrational_free_energy_meV_per_atom": {"50 K": 64, "100 K": 62, "200 K": 54, "298 K": 39, "600 K": -45, "1000 K": -213}, "vibrational_entropy_J_per_K_mol_atoms": {"50 K": 0.8, "100 K": 3.8, "200 K": 11.6, "298 K": 18.6, "600 K": 33.9, "1000 K": 46.1}, "isochoric_heat_capacity_J_per_K_mol_atoms": {"50 K": 2.2, "100 K": 7.2, "200 K": 15.4, "298 K": 19.6, "600 K": 23.4, "1000 K": 24.4}, "isochoric_specific_heat_at_298_K_J_per_g_K": 0.634, "mean_on_site_force_constant_N_per_m": {"Ca": 71, "Mn": 307, "O": 165}, "rms_displacement_along_one_axis_at_298_K_Å": {"Ca": 0.094, "Mn": 0.07, "O": 0.083}, "rms_displacement_along_one_axis_at_0_K_Å": {"Ca": 0.053, "Mn": 0.039, "O": 0.057}}, "ground_state": {"method": "r²SCAN+U", "program": "dft", "energy_above_hull_meV_per_atom": 0, "magnetic_order": "ferromagnetic", "kind_of_order_is_decided_in_this_method": false}, "notes_on_the_results": {"notes": ["The zone's boundary is listed only where a wave doubles the cell. The softest mode there has 72% of its kinetic energy on Mn, 14% on Ca and 14% on O, and moves the atoms mostly across the wavevector. Mn moves furthest.", "The spectrum has no gap wider than 6 cm⁻¹.", "It's calculated as a metal, without LO–TO splitting, so if the real crystal has a gap, the top of each band of modes may be too low.", "The forces are those of its calculated ferromagnetic order at 0 K.", "The remaining notes are on the crystal's structure and ground state.", "The crystal's relaxation began in space group R-3 with 20 atoms in the primitive cell, and ended within 0.03 Å of the higher symmetry of space group Im-3.", "The Mn ions lie on a symmetry axis and, by a rough count from the net moment, may have their d level partly filled, and no run started from a Jahn–Teller distortion that alternates from ion to ion. So r²SCAN+U could have missed a gap that needs such a distortion, or an order of the orbitals or charges.", "The ground state's Fermi level lies about 1.0 eV above a gap of about 0.5 eV, with 3 electrons between them for every 20 atoms.", "The crystal comes out as a metal with its U, which suits insulators: a U favours moments, and an order of charges or orbitals that would open a gap can be missed."]}, "run_times": {"this_property": ["r²SCAN+U single point, 99 runs (spin-polarised): from 18 s (20 atoms, 6×6×6 k-mesh) to 4.6 min (40 atoms, 108 k-points) on 16 vCPUs (AMD EPYC), summing to 3.3 h.", "phonopy, phonon spectrum and thermal properties from given force constants (20 atoms): 2 s on 4 vCPUs (Intel Xeon).", "phonopy, phonon density of states from given force constants (20 atoms): 2 s on 4 vCPUs (Intel Xeon).", "phonopy, phonon dispersion from given force constants (20 atoms): 1 s on 4 vCPUs (Intel Xeon).", "Together these used 54 vCPU-hours."]}}